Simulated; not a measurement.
{"material": "NiAl", "family": "alloyed compounds of solder joints and wire bonds", "design": {"compound": "NiAl", "pad_additive": "none", "pad_percent": 30, "solder_additive": "none", "solder_percent": 30}, "formula": "NiAl", "started_from": "a measured structure of the plain compound (Wyckoff, Crystal Structures, volume 1, 1963; Crystallography Open Database 9008802)", "space_group_of_that_start": "Pm-3m", "method": "r²SCAN, at 0 K, with the cell and atoms relaxed and without spin–orbit coupling", "check_against_measurements": {"summary": "For plain compounds the change of volume passed its check against diffraction, where differences between two missed by 1.6 percentage points (root mean square, 106 crystals), or 2.1 for those of Fe and Co (19). So did an additive's effect on it in alloys without Fe or Co, missing by 0.8 in 10 series. The heat was compared with calorimetry on 52 crystals, and on 11 additions, whose effects it missed by 3.7 kJ for each mole of atoms, against a bar of 2.5, and the energy above rivals is unchecked.", "properties": {"change of volume": {"bar": "missed, with an error in an additive's effect of 1.01 percentage points in alloys with Fe or Co, the only ones that missed, against a bar of 1 and 1.7 for predicting no change", "least_change_taken_as_resolved": "2.2 percentage points"}, "heat of reaction": {"bar": "missed, with an error in a change of 11 kJ for each mole of atoms, against a bar of 8 and 27 for predicting no change", "least_change_taken_as_resolved": "11.1 kJ/mol of atoms"}}}, "warnings": "The compound is in the lowest of the ordered structures that were tried, which isn't always the one that is known, and it may form only when hot or under pressure. Most measured compounds of Cu, Ni, Fe and Co give out more heat than is calculated, so a positive heat needn't mean that one doesn't form. The rivals are the elements and a list of binary compounds, calculated in the same way, with no solid solutions or ternary compounds. Phonons aren't tested.", "volume_change_on_forming_from_the_solid_elements_percent": -11.2, "heat_of_formation_kJ_per_mole_of_atoms": -65.27, "energy_above_its_rivals_kJ_per_mole_of_atoms": -5.5, "rivals_lowest_mixture_by_shares_of_the_atoms": {"Ni3Al4": 0.636, "Ni5Al3": 0.364}, "largest_move_of_an_atom_on_relaxing_angstrom": 0.0, "largest_strain_of_the_cells_shape_percent": 0.0, "passes_the_test_of_stability": true, "test_of_stability": "On relaxing, no atom moves by over 0.6 Å and the cell's shape strains by at most 12%. The crystal also lies at most 5 kJ for each mole of atoms above its rivals, or, if the compound without additives already lies above its own rivals, at most 5 kJ more than that.", "volume_cubic_angstrom_per_atom": 11.734, "density_g_per_cm3": 6.062, "structure_before_relaxing": {"cell_angstrom": [[2.881, 0.0, 0.0], [0.0, 2.881, 0.0], [0.0, 0.0, 2.881]], "symbols": ["Ni", "Al"], "fractional_positions": [[0.0, 0.0, 0.0], [0.5, 0.5, 0.5]]}, "structure_after_relaxing": {"cell_angstrom": [[2.863, 0.0, 0.0], [0.0, 2.863, 0.0], [0.0, 0.0, 2.863]], "symbols": ["Ni", "Al"], "fractional_positions": [[0.0, 0.0, 0.0], [0.5, 0.5, 0.5]]}, "unused_percentage": "Where the design's additive is \"none\", nothing is added, and the percentage beside it has no effect.", "run_times": ["r²SCAN relaxation of the cell, 2 runs (2 atoms): 12 to 33 s each on 4 vCPUs (Intel Xeon).", "r²SCAN bands in the DFT code (2 atoms): 5 s on 16 vCPUs (Intel Xeon)."]}